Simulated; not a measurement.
{"formula": "BaAlRuO6", "space_group": "P312", "property": "relaxed structure and formation energy", "method": {"name": "r²SCAN", "program": "dft", "known_error": "On oxides and halides in our tests, it missed measured formation enthalpies by 0.07 eV per atom and volumes by 1% on average. Its competing phases and elements may have used any of our builds. Put on one zero, their energies agreed within 0.13 meV per atom in nine of ten, but about one magnetic run in fifty ended in another state."}, "notes": ["A learned potential took the relaxation's first steps, and DFT finished it. No distortion of lower symmetry was looked for, except any that an order of spins or orbitals brings, so the crystal may be unstable against one.", "The hull is built from a list of measured and predicted phases of these elements, in the same method. Most of those were relaxed by a learned potential and then loosely by DFT, which in a few left the potential's cell as it was.", "In our tests the cohesive energies of 22 transition metals missed by 0.4 eV per atom on average, and a compound carries its elements' errors in proportion.", "The formation energy is relative to bcc Ba, fcc Al, hcp Ru and O₂ molecules.", "Our list of phases has no other structure of this formula, so none was compared.", "Its gap is called direct or indirect in the zone of the magnetic cell, which is twice as large as the crystal's primitive cell and folds its bands.", "The calculation leaves out spin–orbit coupling, which is strong on Ru, and can change or remove the moments, and with them the order and any gap.", "r²SCAN can choose the wrong magnetic order, or give one to a crystal that really has none."], "caution": "Some of these results are doubtful; see the notes after them.", "values": {"formation_energy_eV_per_atom": -2.038, "energy_above_hull_meV_per_atom": 95, "cohesive_energy_eV_per_atom": 5.26, "band_gap_eV": 0.59, "gap_is_direct": false, "least_direct_gap_eV": 0.62, "density_g_per_cm3": 4.77, "volume_Å3_per_atom": 13.98, "magnetic_order": "antiferromagnetic", "kind_of_order_is_decided_in_this_method": true, "net_moment_μB_per_formula_unit": 0.0, "dimensions_of_bonding": 3, "is_polar": false, "nearest_neighbours_Å": {"Ru–O": 1.88, "Al–O": 1.89, "Ba–O": 2.71}, "neighbours": {"Ba": "6 O at 2.71 Å [BaO₆ octahedron, angles 83 to 97°; 6 more O at 3.46 Å]", "Al": "6 O at 1.89 Å", "Ru": "6 O at 1.88 Å", "O": "1 Ru at 1.88 Å, 1 Al at 1.89 Å (Ru–O–Al 102°) and 1 Ba at 2.71 Å"}, "shortest_distances_of_other_pairs_Å": {"Al–Ru": 2.93}, "lowest_mixture_of_other_formulas": [{"formula": "BaRu2O6", "space_group": "P-31m", "share_of_atoms": 0.305, "formation_energy_eV_per_atom": -1.666, "structure_is_by_analogy": true}, {"formula": "Ba3Ru2O9", "space_group": "R-3c", "share_of_atoms": 0.304, "formation_energy_eV_per_atom": -2.036, "structure_is_from": "Alexandria"}, {"formula": "Ba7Al64O103", "space_group": "P-62m", "share_of_atoms": 0.302, "formation_energy_eV_per_atom": -3.324, "structure_is_from": "the Materials Project"}, {"formula": "O2", "space_group": "C2/m", "share_of_atoms": 0.089, "formation_energy_eV_per_atom": -0.028, "structure_is_from": "the Materials Project"}], "energy_above_that_mixture_meV_per_atom": 95}, "structure": {"cell": {"a": 5.073, "c": 5.644}, "sites": [["Ba", "1a", 0, 0, 0], ["Al", "1d", "1/3", "2/3", 0.5], ["Ru", "1f", "2/3", "1/3", 0.5], ["O", "6l", 0.411, 0.0017, 0.6932]], "relaxed_in": "r²SCAN", "before_relaxation": {"source": "a calculated one from the Alexandria database", "space_group": "P312", "cell": {"a": 5.14, "c": 5.734}, "sites": [["Ba", "1a", 0, 0, 0], ["Al", "1d", "1/3", "2/3", 0.5], ["Ru", "1f", "2/3", "1/3", 0.5], ["O", "6l", 0.4058, 0.0002, 0.6917]]}}, "notes_on_the_results": {"notes": ["Through its 6 O, Ba shares corners with 6 Al and 6 Ru. Through its 6 O, Al shares edges with 3 Ru, and corners with 6 Ba. Through its 6 O, Ru shares edges with 3 Al, and corners with 6 Ba.", "Without a U, the gap in r²SCAN of a compound with moments on an open d shell can be several times too narrow."]}, "run_times": {"relaxation_and_ground_state": ["The learned potential PET-MAD, first guess at the structure, which DFT may not use (9 atoms): 10 s on 4 vCPUs (Intel Xeon).", "r²SCAN single point, 8 runs: from 8 s (9 atoms, 180 k-points, light settings) to 28 s (9 atoms, 8×8×8 k-mesh, spin-polarised) on 4 vCPUs (AMD EPYC), summing to 2.0 min.", "r²SCAN single point, 3 runs (18 atoms, spin-polarised): from 9 s (90 k-points, light settings) to 22 s (256 k-points) on 16 vCPUs (AMD EPYC), summing to 42 s.", "r²SCAN relaxation (9 atoms, 180 k-points, spin-polarised, 6 steps): 12 s on 16 vCPUs (AMD EPYC).", "r²SCAN single point with band energies, 3 runs (18 atoms, 256 k-points, spin-polarised): from 36 s (bands at 51 k-points) to 63 s (bands at 161 k-points) on 16 vCPUs (AMD EPYC), summing to 2.3 min.", "Together these used 59 vCPU-minutes."]}}